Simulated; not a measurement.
{"material": "Fd-3m Bi₂Ir₂O₇(111) on Im-3m K(111)", "family": "joints between two conductors", "design": {"substrate": "K", "film": "Bi2Ir2O7", "fit": 1}, "method": "One abrupt interface between two stoichiometric slabs in vacuum, at 0 K, with the film strained to the substrate. Indices are on the axes of each space group's standard setting. Each crystal was relaxed beforehand in r²SCAN+rVV10 in VASP. The learned potential PET-MAD ranked its faces and endings, and with D3 chose the arrangement, and but for magnetic metals and some other magnets set the film's thinning and inner displacements and each slab's far face, which DFT holds as they are. r²SCAN+rVV10 in our DFT code (PAW, 480 eV, dipole correction) relaxed up to 6 Å on each side of the interface, and the same atoms of each slab alone, for up to three pairs of endings. The values are those of the pair with the highest work of separation less the cost of its two cuts, which is the potential's less what the bare slabs gain in DFT.", "check_against_measurements": {"summary": "The works were compared with published values for 30 pairs. The 6 pairs of solid elements, whose values rest on estimated surface energies, were 0.27 J/m² off (root mean square), but the 24 of a metal on a carbide, nitride or boride, mostly measured as liquid drops and then raised by 28% (the median by which the solid metals' calculated surface energies exceed their liquids' measured surface tensions), were 1.3 J/m² too high on average, and their differences hardly beat predicting none (1.15 against 1.26 J/m²). The work functions of 41 faces, nearly all of elements, were 0.31 eV off, and 0.11 eV too low on average. Works between other compounds, and the distance, are unchecked. About a fifth of the library was added after this comparison: most of its magnets, ordered alloys and semimetals, every crystal of over 24 atoms, and those with Pr, Nd or a noble gas.", "properties": {"work of separation": {"bar": "missed, with an error in a change of 1.18 J/m², against a bar of 0.45 and 1.44 for predicting no change", "least_change_taken_as_resolved": "1.45 J/m²"}, "contact potential": {"bar": "missed, with an error in a change of 0.41 eV, against a bar of 0.30 and 0.82 for predicting no change", "least_change_taken_as_resolved": "0.45 eV"}}}, "warnings": ["Nothing tests how far the two crystals would react in time, or whether this interface could be grown. Other faces, endings or oxygen contents can give very different values."], "caution": "Some of these results are doubtful; see the notes after them.", "substrate": {"formula": "K", "space_group": "Im-3m", "lattice_lengths_A": [5.304, 5.304, 5.304], "face": "(111)", "cells_in_the_ending": 1, "outer_planes_before_relaxing": "K, K at 1.5 Å", "bare_work_function_eV": 2.26}, "film": {"formula": "Bi2Ir2O7", "space_group": "Fd-3m", "lattice_lengths_A": [10.308, 10.308, 10.308], "face": "(111)", "cells_in_the_ending": 1, "outer_planes_before_relaxing": "O₄, Bi₃Ir at 1.0 Å, O₄ at 1.9 Å", "on_the_relaxed_bare_face": "each element's outermost atom lies at a depth of 0.0 Å for O, 0.9 Å for Bi and 1.0 Å for Ir", "note": "The lattice lengths are the unstrained crystal's, and the bare levels the strained film's.", "bare_work_function_eV": 5.74}, "fit": "1 cell of Bi₂Ir₂O₇(111) on 1 of K(111), with [01-1] along [10-1], in 48.7 Å² and 52 atoms; the film is strained by +2.9% and +2.9% in the plane and −2.2% along its normal", "values": {"work_of_separation_J_per_m2": 1.97, "shortest_distance_across_A": 2.5, "contact_potential_eV": 3.48}, "standard_errors": {}, "definitions": {"work_of_separation_J_per_m2": "The energy to part the interface into two relaxed slabs, with the film still strained.", "shortest_distance_across_A": "The shortest distance between an atom of the substrate and one of the film.", "contact_potential_eV": "The film's work function less the substrate's, on the bare faces that join."}, "search": ["the learned potential PET-MAD, with D3's dispersion, relaxed 32 placings of 2 pairs of endings, and has a work of separation of 2.04 J/m² for this one", "Bi₂Ir₂O₇ ends, before relaxing and in one cell of its face, in O₄, Bi₃Ir at 1.0 Å, O₄ at 1.9 Å"], "other_endings": ["in the same DFT with Bi₂Ir₂O₇ ending in O₃, BiIr₃ at 0.5 Å, O₃ at 1.0 Å, O₄ at 2.5 Å, which ranks 1.03 J/m² behind: contact potential +1.65 eV and work of separation 0.94 J/m², with a bare work function of 3.90 eV for Bi₂Ir₂O₇ and O–K nearest across (its joined cell's furthest atom, of K, moved 1.16 Å)"], "bonding": "shortest distance across 2.50 Å (O–K, the film's atom first); contacts within 1.17 times their covalent radii and 0.7 Å of both atoms' shortest: O–K 18.5 per nm² at 2.50–2.73 Å", "structure": {"cell_A": [[7.501, 0.0, 0.0], [-3.751, 6.496, 0.0], [0.0, 0.0, 34.56]], "symbols": "K K K K K K K K O O O Bi Ir Ir Ir O O O O O O O Bi Bi Bi Ir O O O O O O O Bi Ir Ir Ir O O O O O O O Bi Bi Bi Ir O O O O", "substrate_atoms": 8, "positions_from_the_learned_potential_A": [[-0.01, 4.33, 6.95], [3.74, 6.49, 8.28], [3.74, 2.16, 9.6], [-0.01, 4.33, 11.36], [-3.75, 6.49, 12.65], [5.43, 3.55, 15.76], [0.38, 6.5, 15.77], [1.7, 2.9, 15.77], [-1.45, 3.49, 27.61], [0.01, 6.07, 27.53], [1.51, 3.48, 27.56], [3.67, 1.86, 27.43], [0.0, 2.29, 27.14], [-1.82, 5.35, 27.12], [1.86, 5.37, 27.12], [1.61, 0.92, 26.83], [3.76, 4.71, 26.73], [5.92, 0.92, 26.8], [0.02, 2.54, 25.23], [1.57, 5.24, 25.22], [-1.55, 5.24, 25.22], [3.75, 2.11, 25.34], [3.77, 4.29, 24.37], [5.62, 1.1, 24.32], [1.92, 1.1, 24.27], [0.01, 4.33, 24.32], [3.76, 6.47, 23.77], [0.01, 6.12, 23.36], [-1.53, 3.43, 23.36], [1.55, 3.42, 23.36], [2.23, 1.26, 21.86], [3.74, 3.96, 21.83], [5.31, 1.28, 21.85], [3.72, 6.44, 21.39], [3.78, 0.01, 21.4], [1.88, 3.23, 21.4], [-1.88, 3.26, 21.4], [1.57, 5.2, 20.92], [-0.02, 2.56, 20.92], [-1.52, 5.24, 20.92], [3.78, 0.39, 19.43], [5.28, 3.07, 19.43], [2.21, 3.04, 19.42], [3.75, 6.48, 19.14], [-0.35, 2.22, 18.54], [-1.64, 5.68, 18.54], [2.01, 5.08, 18.52], [3.76, 2.16, 18.42], [-0.01, 4.32, 17.3], [3.52, 3.89, 17.35], [2.37, 1.09, 17.36], [5.37, 1.49, 17.36]], "relaxed_positions_A": [[-0.01, 4.33, 6.95], [3.74, 6.49, 8.28], [3.74, 2.16, 9.6], [-0.01, 4.33, 11.36], [-3.75, 6.49, 12.62], [5.43, 3.53, 15.76], [0.36, 6.51, 15.77], [1.72, 2.91, 15.77], [-1.46, 3.5, 27.59], [0.01, 6.08, 27.51], [1.5, 3.48, 27.54], [3.66, 1.87, 27.41], [-0.0, 2.3, 27.12], [-1.83, 5.35, 27.1], [1.85, 5.38, 27.1], [1.6, 0.93, 26.81], [3.76, 4.71, 26.71], [5.92, 0.93, 26.78], [0.01, 2.54, 25.21], [1.57, 5.25, 25.2], [-1.55, 5.24, 25.2], [3.74, 2.12, 25.32], [3.76, 4.3, 24.35], [5.61, 1.1, 24.3], [1.91, 1.1, 24.25], [0.0, 4.34, 24.3], [3.76, 6.47, 23.75], [0.0, 6.13, 23.34], [-1.54, 3.44, 23.34], [1.55, 3.42, 23.34], [2.24, 1.27, 21.85], [3.74, 3.95, 21.81], [5.3, 1.29, 21.84], [3.73, 6.43, 21.38], [3.77, 0.02, 21.39], [1.89, 3.23, 21.38], [-1.89, 3.25, 21.39], [1.56, 5.2, 20.89], [-0.02, 2.57, 20.9], [-1.52, 5.24, 20.9], [3.77, 0.4, 19.42], [5.28, 3.06, 19.43], [2.22, 3.04, 19.43], [3.75, 6.47, 19.15], [-0.34, 2.22, 18.55], [-1.65, 5.68, 18.54], [2.01, 5.08, 18.52], [3.76, 2.16, 18.41], [-0.01, 4.31, 17.34], [3.54, 3.9, 17.35], [2.36, 1.1, 17.36], [5.37, 1.48, 17.37]], "largest_force_eV_per_A": 0.026}, "notes_on_the_results": {"warnings": ["The joined cell has rearranged, moving an atom of K in K by 3.7 Å, and another search could end elsewhere."]}, "run_times": ["structure search with the learned potential PET-MAD and D3 (52 atoms): 278 s on 16 vCPUs (AMD EPYC).", "r²SCAN+rVV10 relaxation of a slab in our DFT code, 4 runs (44 to 52 atoms): 100 to 383 s each on 16 vCPUs (AMD EPYC, Intel Xeon).", "r²SCAN+rVV10 single point of a slab in our DFT code, 4 runs (44 to 52 atoms): 49 to 149 s each on 16 vCPUs (AMD EPYC, Intel Xeon).", "r²SCAN+rVV10 relaxation of a slab in our DFT code (8 atoms): 34 s on 16 vCPUs (Intel Xeon).", "r²SCAN+rVV10 single point of a slab in our DFT code (8 atoms): 30 s on 16 vCPUs (AMD EPYC)."]}